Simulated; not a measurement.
{"formula": "Hg3CrO2F6", "space_group": "R-3m", "property": "band gap", "method": {"name": "HSE06, without phonons or spin–orbit coupling, but for the values that name the coupling", "program": "dft", "known_error": "In our tests on 44 magnetic insulators of 3d metals, HSE06 missed the measured gap, mostly an edge of absorption, by 0.7 eV on average, and was usually too wide."}, "notes": ["HSE06 can hold up moments and open a false gap in a compound that is really a metal, as many with one d electron or a mixed valence are.", "That is with the moments along c, and is only an estimate, since a magnet's band edges may be other states in the two methods.", "Coordinates of k are in the reciprocal axes of the conventional cell.", "The remaining notes are on the crystal's structure and ground state.", "r²SCAN+U+rVV10 can choose the wrong magnetic order, or give one to a crystal that really has none."], "caution": "The crystal's structure or ground state is in some doubt; see the notes after the results.", "values": {"band_gap_eV": 1.14, "gap_type": "direct", "valence_top_at": "zone-boundary point k = (0, 0, 1.5)", "conduction_bottom_at": "zone-boundary point k = (0, 0, 1.5)", "least_direct_gap_eV": 1.14, "band_gap_with_spin_orbit_eV": 1.14, "sizes_of_the_largest_moments_within_atomic_spheres_μB": {"Cr": 1.65}}, "structure": {"cell": {"a": 7.188, "c": 11.13}, "sites": [["Hg", "9d", 0.5, 0, 0.5], ["Cr", "3b", 0, 0, 0.5], ["O", "6c", 0, 0, 0.1571], ["F", "18h", 0.1193, 0.8807, 0.5961]], "relaxed_in": "r²SCAN+U+rVV10 (U = 1 eV on Cr)", "starting_structure": "a calculated one, made by putting other elements into a structure from the Materials Project or the Crystallography Open Database and relaxing it with the learned potential PET-OMat"}, "ground_state": {"method": "r²SCAN+U+rVV10", "program": "dft", "energy_above_hull_meV_per_atom": 11, "band_gap_eV": 0.07, "band_gap_with_spin_orbit_eV": 0.07, "magnetic_order": "ferromagnetic", "kind_of_order_is_decided_in_this_method": false}, "notes_on_the_results": {"notes": ["Both edges belong to the majority spin.", "Spin–orbit coupling doesn't change the gap in r²SCAN+U+rVV10 on this structure, and so is taken not to change HSE06's.", "The coupling changes the ground state's gap by at most a third, and on average narrows its direct gaps by under a third of the least one, so the bands are taken not to be inverted by it.", "The remaining notes are on the crystal's structure and ground state.", "The magnetic order is undecided, since the lowest states are too close to rank with confidence.", "The Cr ions lie on a symmetry axis and, by a rough count from the net moment, may have their d level partly filled, and no run started from a Jahn–Teller distortion that alternates from ion to ion. So r²SCAN+U+rVV10 could have missed a gap that needs such a distortion, or an order of the orbitals or charges."]}, "run_times": {"this_property": ["HSE06 single point with band energies, 2 runs (12 atoms, 50 k-points, bands at 3 k-points, spin-polarised): 60 to 67 s each on 16 vCPUs (Intel Xeon)."]}}